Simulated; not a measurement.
{"formula": "TiAs2Te6", "space_group": "C2/m", "property": "optical response and colour of a metal", "method": {"name": "r²SCAN+rVV10", "program": "dft", "known_error": "In our tests on 21 metals, its reflectance near 633 nm missed the measured one by 4 percentage points in the median, but by 19 to 28 in copper, TiN and AuAl₂, and in an earlier test by 38 in VN."}, "notes": ["The spectrum is that of independent particles, without local fields or spin–orbit coupling. The free electrons' damping isn't calculated, but taken as 0.1 eV. The transitions between bands are smeared by 0.1 eV, and their lifetimes, which would smooth peaks and dips, are left out.", "A reflectance is a flat surface's at normal incidence, and the colour is that of its mirror reflection in daylight. They and ε are means over polarisations. The film is free-standing and has that mean ε, and the sunlight is AM1.5G. The sphere is far smaller than the wavelength, and a value for a range is a mean over photon energy. The dip is the lowest clear local minimum from 390 to 750 nm, and its place is only rough.", "Local fields would change ε most for light polarised perpendicular to its layers.", "The lowest plasmon is taken as the first energy at which ε₁ rises through zero with an ε₂ under 2, or under 5 if that zero is sharp. The strongest peak of energy loss can lie far higher. Over 8 eV ε₁ often grazes zero, so the plasmon can be many eV wide, and another zero could have counted. Its energy hasn't been tested against measurement."], "values": {"unscreened_plasma_energy_of_free_electrons_eV": 3.57, "least_unscreened_plasma_energy_over_polarisations_eV": 2.24, "polarisation_of_plasmon_and_onset": "in the direction in which the crystal conducts best", "lowest_plasmon_eV": 17.81, "interband_onset_eV": null, "reflectance_percent": {"450 nm": 61, "550 nm": 51, "633 nm": 48, "650 nm": 50}, "permittivity_at_633_nm": {"ε1": 5.8, "ε2": 14}, "dip_in_reflectance": {"wavelength_nm": 610, "reflectance_percent": 46}, "interband_ε2": {"0.5 eV": 52, "0.75 eV": 30, "1 eV": 26, "1.25 eV": 30, "1.5 eV": 21, "2 eV": 14, "3 eV": 19, "5 eV": 4.5}, "colour_CIELAB": {"L*": 76, "a*": 0, "b*": -9, "C*": 9}, "sunlight_absorbed_by_an_opaque_piece_percent": 43, "daylight_through_a_10_nm_film_percent": 22, "width_of_hyperbolic_range_eV": 0.08, "absorption_of_a_small_sphere_in_water_um2_per_um3": {"400 to 700 nm": 12, "700 to 1350 nm": 5.1}, "mean_interband_ε2_from_800_to_2500_nm": 30}, "structure": {"cell": {"a": 14.411, "b": 3.766, "c": 9.519, "beta": 101.78}, "sites": [["Ti", "2a", 0, 0, 0], ["As", "4i", 0.3297, 0, 0.6628], ["Te", "4i", 0.0157, 0, 0.2958], ["Te", "4i", 0.3168, 0, 0.3587], ["Te", "4i", 0.3579, 0, 0.9728]], "relaxed_in": "r²SCAN+rVV10", "starting_structure": "a calculated one from the Alexandria database"}, "ground_state": {"method": "r²SCAN+rVV10", "program": "dft", "energy_above_hull_meV_per_atom": 71, "magnetic_order": "none"}, "notes_on_the_results": {"notes": ["The free electrons' plasma energy is 3.57 eV (4.8 along b, 3.2 along a and 2.2 perpendicular to the ab plane). The plasmon is given for light polarised in the direction in which the crystal conducts best. That polarisation's ε₁ first rises through zero at 2.01 eV, but with an ε₂ of 13 that is too damped to count as a plasmon. The lowest zero that is sharp, or has little loss, is the plasmon at 17.81 eV.", "Up to 8 eV, the mean ε₂ of the transitions between bands has local peaks of 33 at 1.2 eV and 28 at 2.6 eV. For light polarised in the direction in which the crystal conducts best, the ε₂ of the transitions between bands is already over 1 at 0.3 eV, the lowest energy that is looked at, so no onset is given. A clear window, in which it stays under 1 just above the plasmon, is looked for only where the plasmon lies under 5 eV.", "At 633 nm, by axis, ε is −1.8 + 13i along b, 0.19 + 16i at 41° from c and 19 + 14i at 29° from a. Depending on the polarisation, the reflectance runs from 45 to 50%, a contrast of 4 points by the unrounded values.", "Between 0.5 and 5 eV, a small sphere of it in water absorbs with its most prominent peak at 1.96 eV, where its cross-section for each volume is 11 μm² per μm³ and ε is −1.7 + 13i for the polarisation that absorbs most. By 5 eV that cross-section has risen further, to 104. The sphere's plasmon needs ε₁ near −3.5 and a small ε₂.", "From 0.77 eV to 0.85 eV the crystal is hyperbolic: ε₁ is negative for one polarisation and positive for another, and in both larger in size than ε₂. The loss matters least at 0.79 eV, where ε is −40 + 35i along b and 20 + 17i nearly perpendicular to the ab plane. Its lower end is set by the positive ε₁, and just beyond it ε is 18 + 18i nearly perpendicular to the ab plane. Its upper end is set by the negative ε₁, and just beyond it ε is −31 + 32i along b."]}, "run_times": {"this_property": ["r²SCAN+rVV10 single point with independent-particle optics (9 atoms, 240 k-points, 144 bands, k·p interpolation between the k-points): 47 s on 16 vCPUs (AMD EPYC)."]}}